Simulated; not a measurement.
{"formula": "Cu2HgSnTe2S2", "space_group": "C2", "property": "lattice thermal conductivity", "of": {"temperature_K": 600}, "method": {"name": "the phonons' Boltzmann equation with three-phonon, four-phonon and isotope scattering but none by electrons, and wave-like tunnelling between branches, on forces from r²SCAN+rVV10", "program": "The DFT code, phono3py 4.13 and FourPhonon 1.3, with our own scripts for the force constants", "known_error": "In our tests near 300 K, some in PBEsol, crystals that were too anharmonic for this method or had imaginary modes came out at 0.3 to 4 times the measured value."}, "notes": ["Te and S are ordered here on sites with like surroundings, over which a real sample may mix them at random. The conductivity is the ordered model's. Scattering by disorder is left out, so the disordered alloy's may be several times lower, above all where it mixes unlike masses.", "The supercells' electrons are smeared by 0.2 eV, which weakens any anomaly that comes from the Fermi surface.", "Wavevectors q are in the reciprocal axes of the conventional cell.", "The values leave out spin–orbit coupling.", "The remaining notes are on the crystal's structure and ground state.", "r²SCAN+rVV10 puts Cu's and Ag's filled d levels too high, so such a compound's gap is typically 0.6 to 1.1 eV too narrow, and can close."], "caution": "Some of these results are doubtful; see the notes after them.", "values": {"conductivity_W_per_m_K": null}, "structure": {"cell": {"a": 12.928, "b": 5.87, "c": 5.886, "beta": 116}, "sites": [["Cu", "4c", 0.2498, 0, 0.3033], ["Hg", "2a", 0, 0.4863, 0], ["Sn", "2b", 0, 0.0386, 0.5], ["Te", "4c", 0.1473, 0.763, 0.8891], ["S", "4c", 0.1383, 0.251, 0.3928]], "relaxed_in": "r²SCAN+rVV10", "starting_structure": "a calculated one from the Open Quantum Materials Database"}, "ground_state": {"method": "r²SCAN+rVV10", "program": "dft", "energy_above_hull_meV_per_atom": 53, "magnetic_order": "none"}, "notes_on_the_results": {"notes": ["The conductivity isn't settled, since in displacements as large as thermal motion's at 600 K the cubic forces are 34.2% of the harmonic ones, and we trust force constants of the lattice at rest only up to 30%. Its phonons' widths are on average 7.5% of their frequencies. The fitted force constants give no imaginary phonon.", "The solution itself came to 0.70 W/(m K), as a mean over directions. That and the figures below may be far off, and count as no values. In our tests, crystals that were too anharmonic mostly came out at 0.4 to 0.9 times their measured conductivities, but CuI at 4 times. The force constants were fitted to the forces in 178 randomly displaced supercells, without the long-range forces of Born charges, which need a gap.", "By direction, the solution came to 0.65 W/(m K) along a, 0.75 along b and 0.77 along c, and its principal values are 0.56, 0.75 and 0.78. The lowest lies 13° from the normal to b and c.", "In r²SCAN+rVV10 the crystal has no gap, or one of under 0.1 eV. Heat that electrons carry, which is most of a good metal's, is left out, and so is their scattering of phonons. In our test, InAs, InSb and black phosphorus, whose calculated gaps are under 0.1 eV, came within 13% of their measured conductivities. Cu, TiC and θ-TaN came within 15% of the lattice's part in published calculations that have that scattering, but W was 4 times as high. Al was about 2 to 3.5 times as high as published even without it. TiN, HfN, TaC and NbC, which were checked for their high values, were 4 to 9 times as high as published lattice parts.", "The heat capacity is 1.63 MJ/(m³ K). In displacements as large as classical thermal motion's, the cubic forces are 34% of the harmonic ones. The strongest bonds set that figure, which says little of a loosely held atom. Over all the modes, most of which carry little heat, the phonons' widths are on average 7.5% of their frequencies, and would be 3.3% without four-phonon scattering. Four-phonon collisions make 40% of the scattering of those that carry the heat.", "Half of the heat is carried by phonons below 22 cm⁻¹, and nine tenths below 75, in a spectrum that reaches 321 and whose widest gap runs from 192 to 244. Half is carried by free paths of over 19 nm, in modes that hold 0.42% of the heat capacity. Half is carried by phonons that are faster than 1.6 km/s, and half by those that live longer than 12 ps. These medians follow whichever modes still carry the heat, so more scattering can raise them.", "By frequency, in steps of 10 cm⁻¹ from zero, the shares of the heat are 7, 37, 20, 6, 7, 8, 3, 3, 3 and 3%, with 3% above 100. By branch, counted from the lowest at each wavevector, the first 6 carry 33, 26, 11, 5, 7 and 4%, and the other 18 together 14%.", "These are the 8 modes with the largest shares of the heat on this mesh of 1,210 wavevectors, each with its number of equivalent wavevectors, its frequency, speed and lifetime, and their joint share: branch 1 at q = (0, 0, 1/11), ×2, 10 cm⁻¹, 2.0 km/s, 93 ps, 4.0%; branch 1 at q = (1/5, 0, −1/11), ×2, 9 cm⁻¹, 1.8 km/s, 88 ps, 3.0%; branch 2 at q = (1/5, 0, 0), ×2, 12 cm⁻¹, 1.9 km/s, 75 ps, 3.0%; branch 2 at q = (0, 1/11, 0), ×2, 11 cm⁻¹, 2.1 km/s, 56 ps, 2.5%; branch 2 at q = (0, 1/11, 1/11), ×4, 14 cm⁻¹, 2.0 km/s, 32 ps, 2.3%; branch 1 at q = (1/5, 1/11, −1/11), ×4, 13 cm⁻¹, 1.5 km/s, 57 ps, 2.3%; branch 1 at q = (0, 1/11, 0), ×2, 10 cm⁻¹, 1.9 km/s, 63 ps, 2.3%; branch 1 at q = (1/5, 1/11, 0), ×4, 10 cm⁻¹, 1.3 km/s, 74 ps, 2.3%. The modes nearest Γ also stand for the longer waves that the mesh misses, so their shares, and those of the lowest frequencies, depend on the mesh. The four-phonon rates are sampled at random, so the lifetime and share of a mode that is scattered mostly that way can be far off.", "It would be 70% higher without four-phonon scattering, the same with one isotope of each element, and 1% lower by relaxation times, which treat every collision as resisting the flow. Tunnelling between modes gives 16% of it, or 0.11 W/(m K), which is left out of the shares of the heat above. Our own correction for the longest sound waves, which phono3py's mesh samples poorly, gives 14% of the conductivity. In grains of 100 nm, whose walls scatter every phonon, it is 0.54 W/(m K), or 77% as much. That includes 0.11 W/(m K) of tunnelling, which was calculated again with the walls' scattering added to the modes' widths. Of the heat in those grains, tunnelling aside, half is carried below 29 cm⁻¹ and nine tenths below 86, and the lowest three branches carry 60%. With tunnelling, the conductivity within such a grain is 0.49 W/(m K) along a, 0.60 along b and 0.58 along c. Tunnelling isn't calculated again for the mean values without four-phonon scattering and with one isotope of each element, but is held at 0.11 W/(m K).", "By the fitted force constants, the lowest optical mode at Γ is 38 cm⁻¹, with 52% of its kinetic energy on Hg, 22% on Te and 21% on Cu; and the lowest mode of the waves that double the cell, at the zone-boundary point q = (1, 0, 0), is 27 cm⁻¹, with 64% of its kinetic energy on Hg, 15% on Te and 10% on Cu. Under 40 cm⁻¹ the fit can be off by tens of cm⁻¹, and can hide a weak instability. A mode can be low because its atoms are heavy, so these shares needn't show which atom is held most loosely.", "At 600 K its phonons are strongly damped. Heat then also shifts their frequencies, which is left out, and can change the value by a third or more.", "A separate calculation of its harmonic spectrum, by frozen waves, found no imaginary mode at its own wavevectors."]}, "run_times": {"this_property": ["Drawing of randomly displaced supercells: 1 s on 4 vCPUs (AMD EPYC).", "r²SCAN+rVV10 single point, 182 runs: from 12 s (24 atoms, 32 k-points) to 69 s (40 atoms, 60 k-points) on 16 vCPUs (AMD EPYC), summing to 87 min.", "phono3py and FourPhonon, phonon Boltzmann transport with three-phonon scattering and randomly sampled four-phonon processes, after a fit of force constants to given forces (8 atoms, 1,210 three-phonon q-points): 4.3 min on 16 vCPUs (AMD EPYC).", "Together these used 24 vCPU-hours."]}}